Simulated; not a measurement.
{"formula": "K3BiO4", "space_group": "P-1", "property": "Bader charges", "method": {"name": "r²SCAN, with Bader's analysis of the density", "program": "our DFT code", "known_error": "In our tests on over 100 crystals, our DFT code's and VASP's mean charges of an element differed by 0.01 e in the median, and by about 0.3 e at most, in perchlorates, where our DFT code's match a calculation with all the electrons."}, "notes": ["Sites are numbered by element in the order of the structure's list, and are given only where an element's atoms differ by 0.05 e or more.", "A Bader charge is not an oxidation state: in a salt it's usually smaller, and in an alloy it also counts how the atoms share the space.", "Our own script averages the atoms' charges, and gives any maximum of the density on a bond between two like atoms of a non-metal or metalloid to those atoms.", "The values leave out spin–orbit coupling.", "The remaining notes are on the crystal's structure and ground state.", "The gap in r²SCAN is typically 20 to 30% too narrow, by our tests."], "structure": {"cell": {"a": 6.45, "b": 6.606, "c": 7.671, "alpha": 101.11, "beta": 97.25, "gamma": 105.76}, "sites": [["K", "2i", 0.1455, 0.2719, 0.4658], ["K", "2i", 0.1693, 0.2776, 0.9803], ["K", "2i", 0.3361, 0.7314, 0.8334], ["Bi", "2i", 0.3465, 0.8013, 0.3143], ["O", "2i", 0.0559, 0.5602, 0.2711], ["O", "2i", 0.2643, 0.9769, 0.144], ["O", "2i", 0.3167, 0.9459, 0.5735], ["O", "2i", 0.4798, 0.3969, 0.7713]], "relaxed_in": "r²SCAN", "starting_structure": "a measured one from the Crystallography Open Database"}, "values": {"mean_charges_e": {"K": 0.84, "Bi": 2.36, "O": -1.22}, "charges_of_unlike_sites_e": {"O1": -1.25, "O2": -1.24, "O3": -1.19, "O4": -1.2}, "mean_basin_volumes_Å3": {"K": 20.2, "Bi": 16.3, "O": 18.5}}, "ground_state": {"method": "r²SCAN", "program": "our DFT code", "energy_above_hull_meV_per_atom": 0, "magnetic_order": "none"}, "run_times": {"this_property": ["Our DFT code, r²SCAN single point with Bader charges (16 atoms, 150 k-points): 14 s on 16 vCPUs (AMD EPYC)."]}}